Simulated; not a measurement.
{"series": "Responses to fields and strains: Al0.67Sc0.33N with 4 X on cation sites and 4 Ti on cation sites, in a cell of 48 formula units, stress-free", "what_changes": "the element X", "about": "These values are gathered from the members' own records, and the series may have further members that aren't given here. A pair of members is compared in the methods that have both. The methods disagree on it if two put it in opposite orders, each by more than any stated margin, and it's otherwise too close to tell if one is within that margin. Signs are counted likewise. A percentage is null where the mean size is within the margin. Agreement between methods doesn't show that they're right.", "quantities": [{"quantity": "the wurtzite phase's static permittivity along c", "methods_and_checks": ["DFT, for one domain at 0 K, from structures that the learned potential PET-MAD proposed. Each functional has its own relaxations. Against measurements, the static permittivity of stress-free cells in r²SCAN+rVV10 had errors of −35 to +15% (9 values) in AlN and its alloys."], "members": [{"member": "Mg", "r²SCAN+rVV10": 15.74, "r²SCAN": 15.38, "PBEsol": 19.44, "HSE06": 15.34}, {"member": "Ca", "r²SCAN+rVV10": 15.25, "r²SCAN": 15.09, "PBEsol": 17.05, "LDA": 19.0, "HSE06": 14.92}, {"member": "Zn", "r²SCAN+rVV10": 15.93, "r²SCAN": 15.71, "PBEsol": 18.16, "LDA": 19.83, "HSE06": 15.53}], "agreement": {"margin": 0.05, "all methods": {"on_each_member's_sign": {"agree": 3, "disagree": 0}, "on_each_pair's_order": {"agree": 2, "disagree": 1}}, "r²SCAN against r²SCAN+rVV10": {"on_each_member's_sign": {"agree": 3, "disagree": 0}, "on_each_pair's_order": {"agree": 3, "disagree": 0}, "mean_difference": -0.247, "mean_absolute_difference_as_percent_of_the_mean_size": 1.6, "mean_absolute_difference_in_changes_between_members_as_percent_of_their_mean_size": 29.4}, "PBEsol against r²SCAN+rVV10": {"on_each_member's_sign": {"agree": 3, "disagree": 0}, "on_each_pair's_order": {"agree": 2, "disagree": 1}, "mean_difference": 2.58, "mean_absolute_difference_as_percent_of_the_mean_size": 16.5, "mean_absolute_difference_in_changes_between_members_as_percent_of_their_mean_size": 279.4}, "HSE06 against r²SCAN+rVV10": {"on_each_member's_sign": {"agree": 3, "disagree": 0}, "on_each_pair's_order": {"agree": 3, "disagree": 0}, "mean_difference": -0.377, "mean_absolute_difference_as_percent_of_the_mean_size": 2.4, "mean_absolute_difference_in_changes_between_members_as_percent_of_their_mean_size": 10.3}, "LDA against r²SCAN+rVV10": {"on_each_member's_sign": {"agree": 2, "disagree": 0}, "on_each_pair's_order": {"agree": 1, "disagree": 0}, "mean_difference": 3.82, "mean_absolute_difference_as_percent_of_the_mean_size": 24.5, "mean_absolute_difference_in_changes_between_members_as_percent_of_their_mean_size": 22.1}}}, {"quantity": "the wurtzite phase's e33, in C/m²", "methods_and_checks": ["DFT, for one domain at 0 K, from structures that the learned potential PET-MAD proposed. Each functional has its own relaxations. Against measurements, the constants e of stress-free cells in r²SCAN+rVV10 had errors of −13 to +24% (14 values) in AlN and its alloys."], "members": [{"member": "Mg", "r²SCAN+rVV10": 3.3, "r²SCAN": 3.07, "PBEsol": 4.18, "HSE06": 3.22}, {"member": "Ca", "r²SCAN+rVV10": 2.92, "r²SCAN": 2.76, "PBEsol": 3.32, "LDA": 4.17, "HSE06": 2.86}, {"member": "Zn", "r²SCAN+rVV10": 3.06, "r²SCAN": 2.87, "PBEsol": 3.55, "LDA": 4.17, "HSE06": 2.99}], "agreement": {"margin": 0.015, "all methods": {"on_each_member's_sign": {"agree": 3, "disagree": 0}, "on_each_pair's_order": {"agree": 2, "disagree": 0, "too_close_to_tell": 1}}, "r²SCAN against r²SCAN+rVV10": {"on_each_member's_sign": {"agree": 3, "disagree": 0}, "on_each_pair's_order": {"agree": 3, "disagree": 0}, "mean_difference": -0.193, "mean_absolute_difference_as_percent_of_the_mean_size": 6.3, "mean_absolute_difference_in_changes_between_members_as_percent_of_their_mean_size": 18.4}, "PBEsol against r²SCAN+rVV10": {"on_each_member's_sign": {"agree": 3, "disagree": 0}, "on_each_pair's_order": {"agree": 3, "disagree": 0}, "mean_difference": 0.59, "mean_absolute_difference_as_percent_of_the_mean_size": 19.1, "mean_absolute_difference_in_changes_between_members_as_percent_of_their_mean_size": 126.3}, "HSE06 against r²SCAN+rVV10": {"on_each_member's_sign": {"agree": 3, "disagree": 0}, "on_each_pair's_order": {"agree": 3, "disagree": 0}, "mean_difference": -0.07, "mean_absolute_difference_as_percent_of_the_mean_size": 2.3, "mean_absolute_difference_in_changes_between_members_as_percent_of_their_mean_size": 5.3}, "LDA against r²SCAN+rVV10": {"on_each_member's_sign": {"agree": 2, "disagree": 0}, "on_each_pair's_order": {"agree": 0, "disagree": 0, "too_close_to_tell": 1}, "mean_difference": 1.18, "mean_absolute_difference_as_percent_of_the_mean_size": 39.5, "mean_absolute_difference_in_changes_between_members_as_percent_of_their_mean_size": 100.0}}}, {"quantity": "the wurtzite phase's d33 with its plane clamped, in pm/V", "methods_and_checks": ["DFT, for one domain at 0 K, from structures that the learned potential PET-MAD proposed. Each functional has its own relaxations. Against measurements, the constants d of stress-free cells in r²SCAN+rVV10 had errors of −22 to +28% (9 values) in AlN and its alloys."], "members": [{"member": "Mg", "note": "Its own record lists a doubt. The wurtzite phase's softest strain has a modulus of 51 GPa in r²SCAN+rVV10, 61 GPa in r²SCAN, 9 GPa in PBEsol and 54 GPa in HSE06, so the constants d that involve it are uncertain.", "r²SCAN+rVV10": 22.84, "r²SCAN": 19.96, "PBEsol": 42.89, "HSE06": 21.79}, {"member": "Ca", "note": "Its own record lists a doubt. The wurtzite phase's softest strain has a modulus of 54 GPa in r²SCAN+rVV10, 56 GPa in r²SCAN, 39 GPa in PBEsol, 14 GPa in LDA and 57 GPa in HSE06, so the constants d that involve it are uncertain.", "r²SCAN+rVV10": 18.23, "r²SCAN": 16.77, "PBEsol": 25.57, "LDA": 38.94, "HSE06": 17.72}, {"member": "Zn", "note": "Its own record lists a doubt. The wurtzite phase's softest strain has a modulus of 67 GPa in r²SCAN+rVV10, 69 GPa in r²SCAN, 40 GPa in PBEsol, 23 GPa in LDA and 70 GPa in HSE06, so the constants d that involve it are uncertain.", "r²SCAN+rVV10": 18.28, "r²SCAN": 16.49, "PBEsol": 26.47, "LDA": 34.0, "HSE06": 17.74}], "agreement": {"margin": 0.05, "all methods": {"on_each_member's_sign": {"agree": 3, "disagree": 0}, "on_each_pair's_order": {"agree": 2, "disagree": 1}}, "r²SCAN against r²SCAN+rVV10": {"on_each_member's_sign": {"agree": 3, "disagree": 0}, "on_each_pair's_order": {"agree": 2, "disagree": 0, "too_close_to_tell": 1}, "mean_difference": -2.04, "mean_absolute_difference_as_percent_of_the_mean_size": 10.3, "mean_absolute_difference_in_changes_between_members_as_percent_of_their_mean_size": 30.8}, "PBEsol against r²SCAN+rVV10": {"on_each_member's_sign": {"agree": 3, "disagree": 0}, "on_each_pair's_order": {"agree": 2, "disagree": 0, "too_close_to_tell": 1}, "mean_difference": 11.9, "mean_absolute_difference_as_percent_of_the_mean_size": 59.9, "mean_absolute_difference_in_changes_between_members_as_percent_of_their_mean_size": 275.7}, "HSE06 against r²SCAN+rVV10": {"on_each_member's_sign": {"agree": 3, "disagree": 0}, "on_each_pair's_order": {"agree": 2, "disagree": 0, "too_close_to_tell": 1}, "mean_difference": -0.7, "mean_absolute_difference_as_percent_of_the_mean_size": 3.5, "mean_absolute_difference_in_changes_between_members_as_percent_of_their_mean_size": 11.7}, "LDA against r²SCAN+rVV10": {"on_each_member's_sign": {"agree": 2, "disagree": 0}, "on_each_pair's_order": {"agree": 0, "disagree": 0, "too_close_to_tell": 1}, "mean_difference": 18.2, "mean_absolute_difference_as_percent_of_the_mean_size": 99.8, "mean_absolute_difference_in_changes_between_members_as_percent_of_their_mean_size": 9980.0}}}, {"quantity": "the wurtzite phase's thickness coupling kt², in %", "methods_and_checks": ["DFT, for one domain at 0 K, from structures that the learned potential PET-MAD proposed. Each functional has its own relaxations. Against measurements, the coupling of stress-free cells in r²SCAN+rVV10 had errors of −4 to +94% (7 values) in AlN and its alloys."], "members": [{"member": "Mg", "r²SCAN+rVV10": 35.1, "r²SCAN": 31.1, "PBEsol": 51.0, "HSE06": 34.1}, {"member": "Ca", "r²SCAN+rVV10": 28.2, "r²SCAN": 25.7, "PBEsol": 36.0, "LDA": 49.1, "HSE06": 27.7}, {"member": "Zn", "r²SCAN+rVV10": 28.4, "r²SCAN": 25.4, "PBEsol": 36.9, "LDA": 44.6, "HSE06": 27.8}], "agreement": {"margin": 0.15, "all methods": {"on_each_member's_sign": {"agree": 3, "disagree": 0}, "on_each_pair's_order": {"agree": 2, "disagree": 1}}, "r²SCAN against r²SCAN+rVV10": {"on_each_member's_sign": {"agree": 3, "disagree": 0}, "on_each_pair's_order": {"agree": 2, "disagree": 1}, "mean_difference": -3.17, "mean_absolute_difference_as_percent_of_the_mean_size": 10.4, "mean_absolute_difference_in_changes_between_members_as_percent_of_their_mean_size": 21.7}, "PBEsol against r²SCAN+rVV10": {"on_each_member's_sign": {"agree": 3, "disagree": 0}, "on_each_pair's_order": {"agree": 3, "disagree": 0}, "mean_difference": 10.7, "mean_absolute_difference_as_percent_of_the_mean_size": 35.1, "mean_absolute_difference_in_changes_between_members_as_percent_of_their_mean_size": 117.4}, "HSE06 against r²SCAN+rVV10": {"on_each_member's_sign": {"agree": 3, "disagree": 0}, "on_each_pair's_order": {"agree": 2, "disagree": 0, "too_close_to_tell": 1}, "mean_difference": -0.7, "mean_absolute_difference_as_percent_of_the_mean_size": 2.3, "mean_absolute_difference_in_changes_between_members_as_percent_of_their_mean_size": 7.2}, "LDA against r²SCAN+rVV10": {"on_each_member's_sign": {"agree": 2, "disagree": 0}, "on_each_pair's_order": {"agree": 0, "disagree": 1}, "mean_difference": 18.6, "mean_absolute_difference_as_percent_of_the_mean_size": 65.5, "mean_absolute_difference_in_changes_between_members_as_percent_of_their_mean_size": 2350.0}}}, {"quantity": "the wurtzite phase's C33, in GPa", "methods_and_checks": ["DFT, for one domain at 0 K, from structures that the learned potential PET-MAD proposed. Each functional has its own relaxations. Against measurements, the stiffness of stress-free cells in r²SCAN+rVV10 had errors of −16 to +14% (19 values) in AlN and its alloys."], "members": [{"member": "Mg", "r²SCAN+rVV10": 145.0, "r²SCAN": 154.0, "PBEsol": 98.0, "HSE06": 148.0}, {"member": "Ca", "r²SCAN+rVV10": 160.0, "r²SCAN": 165.0, "PBEsol": 130.0, "LDA": 107.0, "HSE06": 161.0}, {"member": "Zn", "r²SCAN+rVV10": 167.0, "r²SCAN": 174.0, "PBEsol": 134.0, "LDA": 123.0, "HSE06": 168.0}], "agreement": {"margin": 1.5, "all methods": {"on_each_member's_sign": {"agree": 3, "disagree": 0}, "on_each_pair's_order": {"agree": 3, "disagree": 0}}, "r²SCAN against r²SCAN+rVV10": {"on_each_member's_sign": {"agree": 3, "disagree": 0}, "on_each_pair's_order": {"agree": 3, "disagree": 0}, "mean_difference": 7.0, "mean_absolute_difference_as_percent_of_the_mean_size": 4.4, "mean_absolute_difference_in_changes_between_members_as_percent_of_their_mean_size": 18.2}, "PBEsol against r²SCAN+rVV10": {"on_each_member's_sign": {"agree": 3, "disagree": 0}, "on_each_pair's_order": {"agree": 3, "disagree": 0}, "mean_difference": -36.7, "mean_absolute_difference_as_percent_of_the_mean_size": 23.3, "mean_absolute_difference_in_changes_between_members_as_percent_of_their_mean_size": 77.3}, "HSE06 against r²SCAN+rVV10": {"on_each_member's_sign": {"agree": 3, "disagree": 0}, "on_each_pair's_order": {"agree": 3, "disagree": 0}, "mean_difference": 1.67, "mean_absolute_difference_as_percent_of_the_mean_size": 1.1, "mean_absolute_difference_in_changes_between_members_as_percent_of_their_mean_size": 9.1}, "LDA against r²SCAN+rVV10": {"on_each_member's_sign": {"agree": 2, "disagree": 0}, "on_each_pair's_order": {"agree": 1, "disagree": 0}, "mean_difference": -48.5, "mean_absolute_difference_as_percent_of_the_mean_size": 29.7, "mean_absolute_difference_in_changes_between_members_as_percent_of_their_mean_size": 128.6}}}]}